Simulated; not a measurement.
{"material": "amorphous Sn₄₀Zn₃₉In₂₁ oxide", "family": "amorphous oxide semiconductors", "design": {"base": "Zn", "second": "Sn", "second_percent": 40, "third": "In", "third_percent": 21, "fourth": null, "fourth_percent": 0}, "nominal_atomic_percent": {"In": 8.38, "O": 60.08, "Sn": 15.97, "Zn": 15.57}, "method": "One cell of this glass, which learned potentials quenched from the melt and DFT then relaxed. One cell's values scatter about the glass's. Springs kept the hot anions from pairing. So fast a quench leaves more disorder than a real glass has, and the composition may really crystallise or unmix. VASP then calculated the cells in r²SCAN+rVV10 at one k-point, without spin. A cell counts as relaxed if no force is over 0.15 eV/Å. A learned potential proposes how the ions follow a strain or a field, and directions in which it slides are pinned. That can leave one cell's modulus a fifth too high. The moduli are Voigt's averages, an upper bound. Neighbours are counted within 1.32 times the cation's usual distance to its three nearest anions, and their means are over the cations. The mean bond length averages each kind of bond's median. The formation energy is from the elements' crystals and molecules, whose runs had their own cutoff and k-meshes, with no correction. The electrons' responses are plain r²SCAN's. ε∞ is from our DFT code, by perturbation theory on a 3×3×3 mesh, with the cells as VASP had relaxed them. The ions' part of κ is VASP's, with Born charges from a finite field at one k-point. The spectrum is VASP's, of independent electrons on a 3×3×3 mesh, with the empty bands raised by HSE06's shift. Tauc's line is fitted where α is 30,000 to 200,000 per cm, and no gap is given where it ends well below the cells' lowest transitions. The index is at 633 nm, from our DFT code's ε∞, with that spectrum's dispersion.", "check_against_measurements": {"summary": "Against measurements on dense films and bulk glasses of oxides and oxynitrides, this method's mean error, and its root-mean-square error in a change, were: density 1% low and 5% (45 cases); Young's modulus 18% low and 21% (29 cases); index 1% high and 3% (34 cases); dielectric constant κ 3% low and 37% (76 cases); Tauc gap 13% low and 23% (31 cases, and 1 with no value). Over amorphous materials of all sorts, they were 1% high and 2% for 50 bond lengths, and 1% high and 13% for 53 coordination numbers. No formation energy or thermal conductivity was compared. Those cases had ε∞ from VASP's finite field at one k-point, so the index and κ with our DFT code's ε∞ haven't been compared with measurements.", "properties": {"density": {"bar": "met", "least_change_taken_as_resolved": "12%"}, "Young's modulus": {"bar": "missed, with an error in a change of 21% (23% among films), against a bar of 11% and 64% for predicting no change", "least_change_taken_as_resolved": "26%"}, "refractive index": {"bar": "missed, with an error in a change of 4.1% among films, against a bar of 3.5% and 19% for predicting no change", "least_change_taken_as_resolved": "7%"}, "dielectric constant κ": {"bar": "missed, with an error in a change of 37% (45% among films), against a bar of 15% and 90% for predicting no change", "least_change_taken_as_resolved": "57%"}, "mean bond length": {"bar": "missed, with an error in a change of 2.7% among films, against a bar of 2% and 22% for predicting no change", "least_change_taken_as_resolved": "4%"}, "mean coordination number": {"bar": "missed, with an error in a change of 13% (15% among films), against a bar of 10% and 69% for predicting no change", "least_change_taken_as_resolved": "17%"}}}, "atoms_in_the_cell": {"In": 8, "O": 59, "Sn": 16, "Zn": 15}, "density_g_per_cm3": 6.529, "youngs_modulus_gpa": 118.809, "mean_coordination": 5.282, "mean_bond_length_angstrom": 2.068, "formation_energy_ev_per_atom": -1.718, "static_dielectric_constant": 15.557, "refractive_index": 2.176, "bulk_modulus_gpa": 131.827, "shear_modulus_gpa": 44.01, "electronic_dielectric_constant": 4.446, "hse06_gap_between_levels_at_gamma_ev": 2.134, "failures": [], "structure_from_the_learned_potential": {"cubic_cell_side_angstrom": 10.663, "positions_angstrom": {"In": [[9.942, 1.564, 9.801], [10.024, 5.164, 0.835], [8.901, 9.905, 6.932], [9.321, 2.221, 2.689], [3.739, 7.778, 8.465], [6.161, 2.87, 2.467], [3.497, 2.384, 5.285], [1.611, 10.365, 7.656]], "O": [[3.186, 8.318, 3.13], [9.436, 4.749, 3.673], [0.458, 3.149, 7.994], [2.787, 6.559, 7.067], [9.499, 3.539, 10.078], [1.032, 8.426, 8.364], [7.872, 0.985, 6.353], [4.583, 6.349, 4.908], [2.495, 5.017, 2.615], [7.813, 5.135, 8.674], [10.594, 1.84, 4.252], [10.293, 0.827, 1.171], [2.742, 0.646, 4.152], [0.074, 6.003, 9.759], [8.601, 7.872, 2.481], [2.256, 1.543, 6.771], [6.957, 2.409, 8.977], [2.929, 1.747, 1.21], [5.439, 1.576, 6.069], [1.312, 1.02, 9.425], [8.394, 0.309, 3.254], [10.641, 9.414, 3.373], [6.633, 7.76, 10.599], [1.544, 9.169, 0.999], [6.252, 4.366, 6.202], [4.076, 1.646, 9.015], [4.767, 6.364, 1.471], [6.121, 10.064, 8.827], [4.837, 5.855, 8.876], [5.532, 3.807, 0.6], [7.6, 9.301, 5.216], [0.974, 6.718, 4.396], [1.824, 9.145, 5.8], [4.449, 3.409, 3.645], [9.921, 8.301, 6.024], [0.317, 3.689, 2.0], [6.514, 5.213, 3.151], [7.987, 5.447, 0.826], [10.434, 5.821, 6.854], [1.5, 3.73, 5.241], [10.602, 0.472, 6.516], [3.576, 9.785, 8.215], [7.848, 2.659, 1.273], [2.863, 7.271, 10.323], [8.824, 3.539, 6.349], [3.652, 3.734, 7.04], [4.407, 9.996, 0.995], [8.976, 0.053, 8.873], [8.072, 8.175, 8.12], [5.111, 9.682, 5.418], [7.556, 10.275, 0.834], [0.56, 6.746, 1.548], [5.55, 7.332, 7.06], [6.018, 8.181, 3.085], [9.631, 8.752, 0.048], [7.463, 2.691, 4.122], [5.625, 0.815, 3.061], [2.703, 3.916, 10.129], [7.735, 6.609, 5.299]], "Sn": [[0.76, 7.784, 10.296], [1.285, 8.025, 2.83], [7.756, 9.321, 9.755], [1.02, 7.348, 6.458], [0.02, 2.528, 6.124], [6.887, 0.548, 4.652], [7.786, 4.633, 4.782], [6.924, 6.856, 1.767], [7.0, 2.667, 7.054], [4.565, 5.475, 6.834], [0.779, 4.793, 3.755], [9.264, 9.767, 1.817], [7.433, 3.862, 10.272], [4.387, 5.379, 3.202], [6.069, 7.904, 5.159], [2.441, 2.719, 8.434]], "Zn": [[4.309, 2.563, 10.611], [8.805, 6.804, 7.014], [6.694, 6.699, 8.866], [9.965, 4.771, 8.435], [5.157, 10.593, 7.222], [2.106, 3.482, 1.325], [1.582, 0.407, 0.644], [0.785, 0.089, 4.627], [3.368, 9.482, 4.722], [3.757, 8.181, 1.204], [6.108, 9.852, 1.984], [4.567, 10.587, 9.838], [9.013, 8.081, 4.34], [3.87, 5.474, 10.505], [3.702, 0.552, 2.5]]}}, "structure_relaxed_by_dft": {"cubic_cell_side_angstrom": 10.645, "positions_angstrom": {"In": [[9.936, 1.564, 9.768], [10.003, 5.164, 0.839], [8.89, 9.88, 6.919], [9.308, 2.213, 2.663], [3.79, 7.776, 8.456], [6.137, 2.874, 2.466], [3.485, 2.384, 5.266], [1.603, 10.341, 7.638]], "O": [[3.196, 8.284, 3.128], [9.414, 4.798, 3.666], [0.448, 3.127, 7.985], [2.796, 6.561, 7.072], [9.484, 3.533, 10.075], [0.991, 8.42, 8.342], [7.871, 0.995, 6.345], [4.575, 6.34, 4.91], [2.484, 5.006, 2.612], [7.799, 5.101, 8.644], [10.568, 1.842, 4.236], [10.278, 0.825, 1.163], [2.725, 0.644, 4.143], [0.051, 6.006, 9.732], [8.588, 7.853, 2.471], [2.264, 1.527, 6.754], [6.948, 2.39, 8.968], [2.925, 1.748, 1.221], [5.43, 1.582, 6.051], [1.321, 1.013, 9.407], [8.378, 0.312, 3.249], [10.621, 9.396, 3.368], [6.621, 7.739, 10.577], [1.552, 9.148, 1.003], [6.233, 4.36, 6.192], [4.092, 1.659, 8.991], [4.755, 6.352, 1.457], [6.095, 10.017, 8.811], [4.845, 5.817, 8.863], [5.518, 3.814, 0.6], [7.595, 9.287, 5.205], [1.002, 6.705, 4.395], [1.824, 9.121, 5.786], [4.437, 3.417, 3.648], [9.91, 8.278, 6.012], [0.301, 3.679, 2.008], [6.498, 5.214, 3.148], [7.966, 5.433, 0.825], [10.435, 5.785, 6.822], [1.497, 3.715, 5.23], [10.58, 0.475, 6.504], [3.559, 9.774, 8.206], [7.816, 2.636, 1.268], [2.861, 7.264, 10.284], [8.806, 3.546, 6.339], [3.628, 3.731, 7.02], [4.39, 9.984, 0.998], [8.952, 0.055, 8.854], [8.073, 8.146, 8.112], [5.11, 9.673, 5.409], [7.538, 10.255, 0.833], [0.57, 6.733, 1.543], [5.555, 7.325, 7.06], [6.001, 8.164, 3.084], [9.621, 8.743, 0.048], [7.458, 2.698, 4.108], [5.613, 0.824, 3.062], [2.681, 3.901, 10.112], [7.72, 6.603, 5.293]], "Sn": [[0.763, 7.774, 10.27], [1.29, 8.011, 2.833], [7.743, 9.301, 9.737], [1.027, 7.328, 6.453], [0.006, 2.525, 6.109], [6.88, 0.552, 4.649], [7.767, 4.634, 4.77], [6.908, 6.845, 1.763], [6.985, 2.668, 7.048], [4.556, 5.463, 6.826], [0.77, 4.791, 3.755], [9.247, 9.752, 1.815], [7.418, 3.845, 10.26], [4.368, 5.389, 3.195], [6.063, 7.895, 5.157], [2.439, 2.707, 8.414]], "Zn": [[4.291, 2.567, 10.603], [8.804, 6.776, 7.002], [6.702, 6.677, 8.843], [9.943, 4.752, 8.418], [5.131, 10.595, 7.219], [2.091, 3.472, 1.335], [1.588, 0.404, 0.642], [0.783, 0.088, 4.616], [3.368, 9.467, 4.716], [3.753, 8.164, 1.192], [6.092, 9.841, 1.99], [4.547, 10.581, 9.827], [9.01, 8.056, 4.33], [3.855, 5.457, 10.484], [3.696, 0.542, 2.503]]}}, "run_times": ["r²SCAN response to a field in our DFT code, 4 runs (98 to 100 atoms): 26 to 32 s each on one H100."]}